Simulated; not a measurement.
{"formula": "LiMoS2", "space_group": "P-1", "property": "spin–orbit splittings at the band edges", "method": {"name": "r²SCAN with spin–orbit coupling", "program": "dft", "known_error": "In our tests on 11 semiconductors with no atom heavier than tellurium, r²SCAN's split-off energies were typically 5% under the measured ones (in Carrier and Wei, arXiv:cond-mat/0403409), while its gaps are usually too narrow, and its spin splittings have had only one test against measurement (Sakano et al., arXiv:1205.3005)."}, "notes": ["The bands, and so the gap, were made self-consistent with spin–orbit coupling, with no atom moved.", "The crystal has an inversion, which with time reversal keeps every level twofold, so no band's spins are split.", "Coordinates of k are in the reciprocal axes of the conventional cell.", "The remaining notes are on the crystal's structure and ground state.", "The gap in r²SCAN is typically 20 to 30% too narrow, by our tests."], "structure": {"cell": {"a": 6.261, "b": 6.646, "c": 6.774, "alpha": 61.05, "beta": 89.86, "gamma": 89.76}, "sites": [["Li", "2i", 0.0093, 0.4816, 0.2904], ["Li", "2i", 0.0209, 0.9903, 0.2596], ["Mo", "2i", 0.4965, 0.942, 0.808], ["Mo", "2i", 0.4999, 0.508, 0.7911], ["S", "2i", 0.2272, 0.6558, 0.931], ["S", "2i", 0.2545, 0.1817, 0.8958], ["S", "2i", 0.2804, 0.1535, 0.4294], ["S", "2i", 0.3, 0.678, 0.4091]], "relaxed_in": "r²SCAN", "starting_structure": "a calculated one from the Materials Project"}, "values": {"r²SCAN_gap_without_the_coupling_eV": 1.17, "r²SCAN_gap_with_the_coupling_eV": 1.15, "valence_top_at": "zone-boundary point k = (0.5, 0, 0)", "conduction_bottom_at": "near k = (0.43, 0.54, 0.39)", "valence_spin_splitting_meV": 0, "valence_spin_splitting_coefficient_α_eV_Å": 0, "conduction_spin_splitting_meV": 0, "conduction_spin_splitting_coefficient_α_eV_Å": 0}, "ground_state": {"method": "r²SCAN", "program": "dft", "energy_above_hull_meV_per_atom": 12, "magnetic_order": "none"}, "notes_on_the_results": {"notes": ["Without the coupling, neither edge is a threefold level that lies clear of the other bands, so no split-off energy is given."]}, "run_times": {"this_property": ["r²SCAN+SOC single point with band energies (16 atoms, 48 k-points, with a search for the band edges over many further k-points): 17 s on 16 vCPUs (AMD EPYC)."]}}